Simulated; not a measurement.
{"formula": "Zr2Zn16In", "space_group": "R3m", "property": "orbital make-up of the electronic states", "method": {"name": "r²SCAN, with Löwdin's projections of the states", "program": "our DFT code", "known_error": "In our tests on 61 crystals, our DFT code and VASP agreed within 0.05 eV on a centre and 1 point on a share nine times in ten, but another choice of orbitals often changes a share by 10 to 60% of itself, and typically moves a centre by 0.1 eV, or by 0.3 for an early metal's d and 0.7 for a metal's p."}, "notes": ["Our DFT code projects the states on free atoms' orbitals, made orthogonal by Löwdin's method, and our own script averages over energy, so counts and shares are approximate.", "A shell's centre is the mean energy of the middle 80% of its filled states, over all its element's atoms, and its marks are the means around their 10% and 90% points. Its count includes its share of the bonds, so a formally empty shell has one too.", "In our tests against measurement (in arXiv:1505.05245 and arXiv:2007.11150), r²SCAN put the d states of Zn and Cd 1.6 to 3.2 eV too high.", "Energies are from the Fermi level, and states are counted down to −17 eV. A shell may have gaps between its marks, so its centre is a mean and needn't be a level. Weight in a distant band can pull a mark far out, and the centre too.", "Densities of states are of both spins, and are converged to about 5%, except beside narrow peaks and in dips. Those at the Fermi level are averaged over about 0.1 eV, so beside a steep edge they take in its tail.", "These states are calculated without spin–orbit coupling, which would split In 5p."], "caution": "Some of these results are doubtful; see the notes after them.", "structure": {"cell": {"a": 8.83, "c": 12.809}, "sites": [["Zr", "3a", 0, 0, 0], ["Zr", "3a", 0, 0, 0.3217], ["Zn", "3a", 0, 0, 0.5499], ["Zn", "9b", 0.1615, 0.8385, 0.1455], ["Zn", "9b", 0.1612, 0.8388, 0.491], ["Zn", "9b", 0.1771, 0.8229, 0.837], ["Zn", "18c", 0.0007, 0.3127, 0.6575], ["In", "3a", 0, 0, 0.758]], "relaxed_in": "r²SCAN", "starting_structure": "a calculated one from the Alexandria database"}, "values": {"filled_shells": {"Zr 4d": {"electrons_per_atom": 3.8, "centre_eV": -2.11, "lower_mark_eV": -6.1, "upper_mark_eV": -0.4}, "Zn 3d": {"electrons_per_atom": 10.0, "centre_eV": -8.16, "lower_mark_eV": -8.9, "upper_mark_eV": -7.5}, "In 5s": {"electrons_per_atom": 1.5, "centre_eV": -6.7, "lower_mark_eV": -10.3, "upper_mark_eV": -2.9}, "In 5p": {"electrons_per_atom": 3.6, "centre_eV": -3.99, "lower_mark_eV": -8.9, "upper_mark_eV": -1.1}}, "states_at_the_fermi_level_per_eV_per_atom": 0.22, "mean_states_per_eV_per_atom_in_ranges_from_the_fermi_level": {"−1.5 to 0 eV": 0.27, "−0.3 to 0 eV": 0.21, "0 to 0.3 eV": 0.25, "0 to 1.5 eV": 0.38}, "shares_at_the_fermi_level_percent": {"Zr 4d": 49, "In 5p": 4, "Zn 3d": 2, "In 5s": 1, "the rest": 44}, "states_at_the_fermi_level_per_eV_per_atom_of_its_element": {"Zr 4d": 1.03, "Zn 3d": 0.006, "In 5s": 0.025, "In 5p": 0.18}}, "ground_state": {"method": "r²SCAN", "program": "our DFT code", "energy_above_hull_meV_per_atom": 27, "magnetic_order": "none"}, "notes_on_the_results": {"notes": ["Within 1.5 eV of the Fermi level the density of states, per eV and atom and averaged over about 0.1 eV, is highest (0.60) at +1.30 eV. Within 1.5 eV of the Fermi level it is lowest (0.19) at −0.55 eV.", "The rest of the states lies in shells that aren't named, such as most elements' outer s, or in no orbital, as between the atoms. At the Fermi level it is so large that the named shells are a poor description. Most metals' empty p shells aren't projected on, so their neighbours' counts and shares take in part of that weight."]}, "run_times": {"this_property": ["Our DFT code, r²SCAN single point with density of states (19 atoms, 6×6×6 k-mesh, 10×10×10 k-mesh for the density of states): 89 s on 16 vCPUs (Intel Xeon)."]}}